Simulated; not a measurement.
{"series": "Responses to fields and strains: Hf0.5Zr0.5O2 with 2 Al on cation sites, 2 X on cation sites and 2 anion vacancies, in a cell of 32 formula units, stress-free", "what_changes": "the element X", "about": "These values are gathered from the members' own records, and the series may have further members that aren't given here. A pair of members is compared in the methods that have both. The methods disagree on it if two put it in opposite orders, each by more than any stated margin, and it's otherwise too close to tell if one is within that margin. Signs are counted likewise. A percentage is null where the mean size is within the margin. Agreement between methods doesn't show that they're right.", "quantities": [{"quantity": "the polar phase's mean static permittivity", "methods_and_checks": ["DFT, for one domain at 0 K, from structures that the learned potential PET-MAD proposed. Each functional has its own relaxations. Against measurements, the static permittivity of stress-free cells in r²SCAN+rVV10 had errors of −31 to +145% (8 values) in HfO2 and its alloys and −11 to +27% (6 values) in ZrO2 and its alloys."], "members": [{"member": "Y", "r²SCAN+rVV10": 26.2, "r²SCAN": 26.6, "PBEsol": 26.6, "LDA": 27.4, "HSE06": 28.4}, {"member": "Gd", "note": "Its own record lists a doubt. The polar phase's ions don't respond linearly to fields of ±1 MV/cm in r²SCAN+rVV10, so its linear values may hold only for much smaller ones.", "r²SCAN+rVV10": 29.3, "r²SCAN": 29.6, "PBEsol": 27.8, "LDA": 31.4}, {"member": "Ga", "note": "In r²SCAN+rVV10, r²SCAN, PBEsol and HSE06 the polar cell lies 25 to 28% of the way from the pure phase to the tetragonal phase, so its piezoelectric constants can be far from an undistorted one's.", "r²SCAN+rVV10": 23.9, "r²SCAN": 24.4, "PBEsol": 25.3, "LDA": 25.0, "HSE06": 23.9}, {"member": "Sc", "note": "Its own record lists a doubt. Of two searches for the stress-free polar phase, before any neutral vacancy was added, the less distorted cell was kept, which lay 14% of the way to another phase or variant. The other, at 32%, was 4 meV per formula unit lower in r²SCAN+rVV10.", "r²SCAN+rVV10": 25.8, "r²SCAN": 26.5, "PBEsol": 27.7, "LDA": 25.2, "HSE06": 28.3}], "agreement": {"margin": 0.3, "all methods": {"on_each_member's_sign": {"agree": 4, "disagree": 0}, "on_each_pair's_order": {"agree": 3, "disagree": 1, "too_close_to_tell": 2}}, "r²SCAN against r²SCAN+rVV10": {"on_each_member's_sign": {"agree": 4, "disagree": 0}, "on_each_pair's_order": {"agree": 5, "disagree": 0, "too_close_to_tell": 1}, "mean_difference": 0.475, "mean_absolute_difference_as_percent_of_the_mean_size": 1.8, "mean_absolute_difference_in_changes_between_members_as_percent_of_their_mean_size": 7.8}, "PBEsol against r²SCAN+rVV10": {"on_each_member's_sign": {"agree": 4, "disagree": 0}, "on_each_pair's_order": {"agree": 4, "disagree": 1, "too_close_to_tell": 1}, "mean_difference": 0.55, "mean_absolute_difference_as_percent_of_the_mean_size": 4.9, "mean_absolute_difference_in_changes_between_members_as_percent_of_their_mean_size": 67.5}, "LDA against r²SCAN+rVV10": {"on_each_member's_sign": {"agree": 4, "disagree": 0}, "on_each_pair's_order": {"agree": 5, "disagree": 0, "too_close_to_tell": 1}, "mean_difference": 0.95, "mean_absolute_difference_as_percent_of_the_mean_size": 4.8, "mean_absolute_difference_in_changes_between_members_as_percent_of_their_mean_size": 49.4}, "HSE06 against r²SCAN+rVV10": {"on_each_member's_sign": {"agree": 3, "disagree": 0}, "on_each_pair's_order": {"agree": 2, "disagree": 0, "too_close_to_tell": 1}, "mean_difference": 1.57, "mean_absolute_difference_as_percent_of_the_mean_size": 6.2, "mean_absolute_difference_in_changes_between_members_as_percent_of_their_mean_size": 108.7}}}, {"quantity": "the polar phase's e33, in C/m²", "methods_and_checks": ["DFT, for one domain at 0 K, from structures that the learned potential PET-MAD proposed. Each functional has its own relaxations. Signs are for an axis along the polarisation, as counted from the fluorite structure. This quantity wasn't checked against measurements in HfO2 or ZrO2."], "members": [{"member": "Y", "r²SCAN": -1.53, "PBEsol": -1.81, "LDA": -2.27, "HSE06": -1.56}, {"member": "Gd", "note": "Its own record lists a doubt. The polar phase's ions don't respond linearly to fields of ±1 MV/cm in r²SCAN+rVV10, so its linear values may hold only for much smaller ones.", "r²SCAN": -1.89, "PBEsol": -1.97, "LDA": -3.12}, {"member": "Ga", "note": "In r²SCAN+rVV10, r²SCAN, PBEsol and HSE06 the polar cell lies 25 to 28% of the way from the pure phase to the tetragonal phase, so its piezoelectric constants can be far from an undistorted one's.", "r²SCAN": -1.35, "PBEsol": -1.42, "LDA": -1.67, "HSE06": -1.37}, {"member": "Sc", "note": "Its own record lists a doubt. Of two searches for the stress-free polar phase, before any neutral vacancy was added, the less distorted cell was kept, which lay 14% of the way to another phase or variant. The other, at 32%, was 4 meV per formula unit lower in r²SCAN+rVV10.", "r²SCAN": -1.68, "PBEsol": -1.95, "LDA": -1.8, "HSE06": -1.69}]}, {"quantity": "the polar phase's d33 with its plane clamped, in pm/V", "methods_and_checks": ["DFT, for one domain at 0 K, from structures that the learned potential PET-MAD proposed. Each functional has its own relaxations. Signs are for an axis along the polarisation, as counted from the fluorite structure. This quantity wasn't checked against measurements in HfO2 or ZrO2."], "members": [{"member": "Y", "note": "Its own record lists a doubt. The polar phase's softest strain has a modulus of 41 GPa in r²SCAN+rVV10, 47 GPa in r²SCAN, 42 GPa in PBEsol, 15 GPa in LDA and 40 GPa in HSE06, so the constants d that involve it are uncertain.", "r²SCAN": -4.32, "PBEsol": -5.82, "LDA": -8.63, "HSE06": -4.73}, {"member": "Gd", "note": "Its own record lists a doubt. The polar phase's softest strain has a modulus of 42 GPa in r²SCAN+rVV10, 44 GPa in r²SCAN, 46 GPa in PBEsol and 12 GPa in LDA, so the constants d that involve it are uncertain. The polar phase's ions don't respond linearly to fields of ±1 MV/cm in r²SCAN+rVV10, so its linear values may hold only for much smaller ones.", "r²SCAN": -5.56, "PBEsol": -6.32, "LDA": -15.26}, {"member": "Ga", "note": "In r²SCAN+rVV10, r²SCAN, PBEsol and HSE06 the polar cell lies 25 to 28% of the way from the pure phase to the tetragonal phase, so its piezoelectric constants can be far from an undistorted one's.", "r²SCAN": -3.79, "PBEsol": -4.02, "LDA": -4.58, "HSE06": -3.89}, {"member": "Sc", "note": "Its own record lists a doubt. Of two searches for the stress-free polar phase, before any neutral vacancy was added, the less distorted cell was kept, which lay 14% of the way to another phase or variant. The other, at 32%, was 4 meV per formula unit lower in r²SCAN+rVV10. The polar phase's softest strain has a modulus of 40 GPa in r²SCAN+rVV10, 40 GPa in r²SCAN, 40 GPa in PBEsol, 61 GPa in LDA and 28 GPa in HSE06, so the constants d that involve it are uncertain.", "r²SCAN": -5.51, "PBEsol": -7.15, "LDA": -5.2, "HSE06": -6.59}]}, {"quantity": "the tetragonal phase's mean static permittivity", "methods_and_checks": ["DFT, for one domain at 0 K, from structures that the learned potential PET-MAD proposed. Each functional has its own relaxations. Against measurements, the static permittivity of stress-free cells in r²SCAN+rVV10 had errors of −31 to +145% (8 values) in HfO2 and its alloys and −11 to +27% (6 values) in ZrO2 and its alloys."], "members": [{"member": "Y", "note": "In every method the tetragonal cell has distorted with the cell's own period, and only 43% of the Hf and Zr that could have eight bonds keep them. That can halve its permittivity.", "r²SCAN+rVV10": 26.8, "r²SCAN": 27.6, "PBEsol": 28.4, "LDA": 26.7, "HSE06": 26.9}, {"member": "Gd", "note": "In every method the tetragonal cell has distorted with the cell's own period, and only 38 to 43% of the Hf and Zr that could have eight bonds keep them. That can halve its permittivity.", "r²SCAN+rVV10": 26.9, "r²SCAN": 27.7, "PBEsol": 28.7, "LDA": 26.9, "HSE06": 26.9}, {"member": "Ga", "note": "In every method the tetragonal cell has distorted with the cell's own period, and only 38 to 52% of the Hf and Zr that could have eight bonds keep them. That can halve its permittivity.", "r²SCAN+rVV10": 29.1, "r²SCAN": 29.4, "PBEsol": 31.4, "LDA": 30.8, "HSE06": 28.1}, {"member": "Sc", "note": "In every method the tetragonal cell has distorted with the cell's own period, and only 57 to 67% of the Hf and Zr that could have eight bonds keep them. That can halve its permittivity. In r²SCAN+rVV10 the tetragonal cell would deform if it were wholly free, so its permittivity is only that of a held cell. The other methods weren't tested for that. The tetragonal phase's ions don't respond linearly to fields of ±1 MV/cm in r²SCAN+rVV10, so its linear values may hold only for much smaller ones.", "LDA": 35.2, "HSE06": 35.7}]}, {"quantity": "the monoclinic phase's mean static permittivity", "methods_and_checks": ["DFT, for one domain at 0 K, from structures that the learned potential PET-MAD proposed. Each functional has its own relaxations. Against measurements, the static permittivity of stress-free cells in r²SCAN+rVV10 had errors of −31 to +145% (8 values) in HfO2 and its alloys and −11 to +27% (6 values) in ZrO2 and its alloys."], "members": [{"member": "Y", "r²SCAN+rVV10": 18.0, "r²SCAN": 18.3, "PBEsol": 18.8, "LDA": 18.0, "HSE06": 17.7}, {"member": "Gd", "note": "Its own record lists a doubt. Of two searches for the stress-free monoclinic phase, before any neutral vacancy was added, the less distorted cell was kept, which lay 11% of the way to another phase or variant. The other, at 28%, was 6 meV per formula unit lower in r²SCAN+rVV10.", "r²SCAN+rVV10": 18.4, "r²SCAN": 18.8, "PBEsol": 19.8, "LDA": 18.8, "HSE06": 18.2}, {"member": "Ga", "r²SCAN+rVV10": 17.8, "r²SCAN": 18.2, "PBEsol": 18.6, "LDA": 17.7, "HSE06": 17.9}, {"member": "Sc", "r²SCAN+rVV10": 18.2, "r²SCAN": 18.7, "PBEsol": 19.1, "LDA": 18.1, "HSE06": 18.2}], "agreement": {"margin": 0.2, "all methods": {"on_each_member's_sign": {"agree": 4, "disagree": 0}, "on_each_pair's_order": {"agree": 3, "disagree": 0, "too_close_to_tell": 3}}, "r²SCAN against r²SCAN+rVV10": {"on_each_member's_sign": {"agree": 4, "disagree": 0}, "on_each_pair's_order": {"agree": 3, "disagree": 0, "too_close_to_tell": 3}, "mean_difference": 0.4, "mean_absolute_difference_as_percent_of_the_mean_size": 2.2, "mean_absolute_difference_in_changes_between_members_as_percent_of_their_mean_size": 30.0}, "PBEsol against r²SCAN+rVV10": {"on_each_member's_sign": {"agree": 4, "disagree": 0}, "on_each_pair's_order": {"agree": 3, "disagree": 0, "too_close_to_tell": 3}, "mean_difference": 0.975, "mean_absolute_difference_as_percent_of_the_mean_size": 5.4, "mean_absolute_difference_in_changes_between_members_as_percent_of_their_mean_size": 95.0}, "LDA against r²SCAN+rVV10": {"on_each_member's_sign": {"agree": 4, "disagree": 0}, "on_each_pair's_order": {"agree": 3, "disagree": 0, "too_close_to_tell": 3}, "mean_difference": 0.05, "mean_absolute_difference_as_percent_of_the_mean_size": 0.8, "mean_absolute_difference_in_changes_between_members_as_percent_of_their_mean_size": 80.0}, "HSE06 against r²SCAN+rVV10": {"on_each_member's_sign": {"agree": 4, "disagree": 0}, "on_each_pair's_order": {"agree": 3, "disagree": 0, "too_close_to_tell": 3}, "mean_difference": -0.1, "mean_absolute_difference_as_percent_of_the_mean_size": 0.8, "mean_absolute_difference_in_changes_between_members_as_percent_of_their_mean_size": 70.0}}}]}